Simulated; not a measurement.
{"formula": "CaTiS3", "space_group": "Pnma", "property": "band gap", "method": {"name": "HSE06, without phonons or spin–orbit coupling, but for the values that name the coupling", "program": "dft", "known_error": "In our tests on 150 semiconductors to which it gave 1 to 4 eV, HSE06 missed the measured gap by 0.3 eV on average, and was up to about 1 eV too narrow in ionic ones."}, "values": {"band_gap_eV": 1.03, "gap_type": "direct", "valence_top_at": "Γ", "conduction_bottom_at": "Γ", "least_direct_gap_eV": 1.03, "band_gap_with_spin_orbit_eV": 1.01}, "structure": {"cell": {"a": 6.78, "b": 9.247, "c": 6.36}, "sites": [["Ca", "4c", 0.0926, 0.25, 0.4681], ["Ti", "4a", 0, 0, 0], ["S", "4c", 0.4818, 0.25, 0.6086], ["S", "8d", 0.192, 0.5535, 0.6859]], "relaxed_in": "r²SCAN", "starting_structure": "a calculated one from the Alexandria database"}, "ground_state": {"method": "r²SCAN", "program": "dft", "energy_above_hull_meV_per_atom": 66, "band_gap_eV": 0.54, "magnetic_order": "none"}, "notes_on_the_results": {"notes": ["The gap with spin–orbit coupling is HSE06's, less the 0.02 eV that the coupling takes from the gap in r²SCAN on this structure."]}, "run_times": {"this_property": ["HSE06 single point with band energies (20 atoms, 54 k-points, bands at 5 k-points): 27 s on 32 vCPUs (AMD EPYC).", "HSE06 single point (20 atoms, 54 k-points): 20 s on 32 vCPUs (AMD EPYC).", "r²SCAN+SOC single point with band energies (20 atoms, 36 k-points, with a search for the band edges over many further k-points): 16 s on 16 vCPUs (AMD EPYC).", "Together these used 29 vCPU-minutes.", "Of these, the runs added for a study of the band edges with spin–orbit coupling (methods run: r²SCAN+SOC) used 4.3 vCPU-minutes.", "A calculation may also rest on runs that weren't added for it."]}}